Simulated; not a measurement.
{"formula": "Cd2ZnO3", "space_group": "Imm2", "property": "Seebeck coefficient against doping and temperature", "of": {"carriers": "holes"}, "method": {"name": "Boltzmann equation at a constant relaxation time, on HSE06's bands with spin–orbit coupling, as our own script fitted them to its levels and r²SCAN's", "program": "The DFT code and BoltzTraP2 26.3.1", "known_error": "In our tests on 16 doped crystals with gaps under 1 eV in r²SCAN, it missed 66 measured coefficients by 20 μV/K in the median, and nine in ten by under 70."}, "notes": ["BoltzTraP2 interpolated the bands from 236 k-points that symmetry leaves distinct, and misses further points near the edges by about 1 meV.", "Each mass is that of one parabolic band with as many holes and the same conductivity or Seebeck coefficient.", "The values without an axis are for grains of all orientations side by side.", "While one sign of carrier conducts, the coefficient depends on how the relaxation time changes with energy, and not on its length. The second set of values has scattering in proportion to the density of states, which in doped crystals missed measurements by more, nearly always falling short, and sometimes had the wrong sign.", "Doping only moves the Fermi level in the static crystal's bands, which is crude at 10²¹ per cm³. Phonon drag and polarons are left out, and whether the crystal can be so doped or so heated isn't calculated.", "The remaining notes are on the crystal's structure and ground state.", "The gap of an oxide of Zn, Cd, In or tetravalent Sn in r²SCAN is often half the real one."], "caution": "Some of these results are doubtful; see the notes after them.", "structure": {"cell": {"a": 3.42, "b": 10.414, "c": 4.924}, "sites": [["Cd", "4d", 0, 0.3369, 0], ["Zn", "2a", 0, 0, 0.0044], ["O", "2b", 0, 0.5, 0.7157], ["O", "4d", 0, 0.1548, 0.7773]], "relaxed_in": "r²SCAN", "starting_structure": "a calculated one from the Alexandria database"}, "values": {"net_doping_per_cm3": [1e+18, 1e+19, 1e+20, 1e+21], "seebeck_coefficient_microvolt_per_K": {"300 K": [645, 448, 262, 109], "600 K": [756, 557, 361, 178], "900 K": [798, 611, 414, 222]}, "seebeck_coefficient_with_scattering_by_density_of_states_microvolt_per_K": {"300 K": [526, 332, 168, 74], "600 K": [674, 477, 286, 131], "900 K": [180, 538, 351, 172]}, "seebeck_coefficient_by_axis_microvolt_per_K": {"a": {"300 K": [665, 467, 276, 113], "600 K": [765, 567, 370, 183], "900 K": [805, 619, 421, 229]}, "b": {"300 K": [627, 431, 249, 106], "600 K": [747, 549, 353, 173], "900 K": [792, 604, 407, 217]}, "c": {"300 K": [651, 454, 264, 109], "600 K": [756, 558, 362, 178], "900 K": [798, 610, 413, 221]}}, "conductivity_over_relaxation_time_1e18_per_ohm_m_s": {"300 K": [0.017, 0.17, 1.6, 16], "600 K": [0.016, 0.16, 1.6, 16], "900 K": [0.016, 0.16, 1.6, 16]}, "conductivity_over_relaxation_time_by_axis_1e18_per_ohm_m_s": {"a": {"300 K": [0.013, 0.13, 1.4, 15], "600 K": [0.015, 0.15, 1.5, 15], "900 K": [0.015, 0.15, 1.5, 15]}, "b": {"300 K": [0.02, 0.2, 1.9, 18], "600 K": [0.018, 0.18, 1.8, 17], "900 K": [0.017, 0.17, 1.7, 17]}, "c": {"300 K": [0.016, 0.16, 1.6, 17], "600 K": [0.017, 0.17, 1.7, 17], "900 K": [0.017, 0.16, 1.6, 16]}}, "undoped_seebeck_coefficient_microvolt_per_K": {"900 K": -523}, "undoped_seebeck_coefficient_with_scattering_by_density_of_states_microvolt_per_K": {"900 K": -668}, "undoped_seebeck_coefficient_by_axis_microvolt_per_K": {"a": {"900 K": -529}, "b": {"900 K": -519}, "c": {"900 K": -521}}, "undoped_conductivity_over_relaxation_time_1e18_per_ohm_m_s": {"900 K": 0.0041}, "undoped_conductivity_over_relaxation_time_by_axis_1e18_per_ohm_m_s": {"a": {"900 K": 0.0039}, "b": {"900 K": 0.0042}, "c": {"900 K": 0.0041}}, "undoped_carriers_of_each_sign_per_cm3": {"900 K": 2.8e+16}, "fermi_level_below_the_valence_band_top_eV": {"300 K": [-0.11, -0.05, 0.01, 0.11], "600 K": [-0.3, -0.18, -0.06, 0.09], "900 K": [-0.51, -0.33, -0.15, 0.05]}, "conductivity_mass_in_electron_masses": {"300 K": [1.7, 1.7, 1.7, 1.7], "600 K": [1.7, 1.7, 1.7, 1.7], "900 K": [1.7, 1.7, 1.7, 1.7]}, "seebeck_mass_in_electron_masses": {"300 K": [3.2, 3.3, 3.5, 4.0], "600 K": [3.8, 3.8, 3.8, 3.9], "900 K": [3.8, 3.9, 3.9, 3.9]}, "highest_power_factor_over_relaxation_time_1e10_W_per_m_K2_s": {"300 K": 20, "600 K": 52, "900 K": 80}, "doping_at_that_power_factor_per_cm3": {"300 K": 1e+21, "600 K": 1e+21, "900 K": 1e+21}, "seebeck_coefficient_at_that_power_factor_microvolt_per_K": {"300 K": 109, "600 K": 178, "900 K": 222}, "gap_of_these_bands_eV": 1.25}, "ground_state": {"method": "r²SCAN", "program": "dft", "energy_above_hull_meV_per_atom": 77, "magnetic_order": "none"}, "notes_on_the_results": {"notes": ["The bands are r²SCAN's, corrected by a fit to HSE06's own levels at 60 k-points. Near the edges the fit misses a point that is left out of it by about 5 meV, on average.", "The bands have a gap of 1.25 eV, against a gap of 0.21 eV in r²SCAN with spin–orbit coupling.", "Within 0.3 eV of their top, the valence bands have maxima at Γ (one valley), at Γ (one valley, 0.03 eV lower) and at Γ (one valley, 0.05 eV lower).", "The undoped crystal's own electrons and holes change the coefficient by 10 μV/K or more up to 10¹⁸ per cm³ at 900 K, and the second set's often at heavier doping and lower temperature too. Those values hang on the gap, and on giving electrons and holes the same relaxation time.", "The undoped values hang on the gap, and the coefficient above all on the assumption that electrons and holes have the same relaxation time. At 900 K they hold only for a perfect crystal, since a real one's defects can outnumber so few carriers. At 300 and 600 K the gap is too wide for the sums to give them.", "The highest power factor is sought among the dopings of 10¹⁷ to 10²¹ per cm³ that give the coefficient the carriers' own sign, and leave the Fermi level within 0.5 eV of the gap. At 300, 600 and 900 K it is still rising at one of those limits."]}, "run_times": {"this_property": ["r²SCAN+SOC single point with band energies, 2 runs (6 atoms, 192 k-points): 10 s (bands at 93 k-points) and 14 s (bands at 135 k-points) on 16 vCPUs.", "r²SCAN+SOC single point with band energies, 5 runs (6 atoms, 192 k-points): from 13 s (bands at 6 k-points) to 39 s (bands at 21 k-points) on 4 vCPUs, summing to 2.1 min.", "Gaussian-process model of a hybrid's correction to the bands, 3 runs: 2 to 3 s each on 4 vCPUs (Intel Xeon), summing to 7 s.", "HSE06+SOC single point with band energies, 2 runs (6 atoms, 72 k-points, light settings): 52 s (bands at 17 k-points) and 2.4 min (bands at 22 k-points) on 16 vCPUs.", "BoltzTraP2, band interpolation and Boltzmann transport (6 atoms, 12 bands, 236 irreducible k-points): 30 s on 4 vCPUs (Intel Xeon).", "BoltzTraP2, band interpolation and search for valleys (6 atoms, 12 bands, 236 irreducible k-points): 22 s on 4 vCPUs (Intel Xeon).", "Together these used 71 vCPU-minutes."]}}